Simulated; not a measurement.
{"formula": "PdAu2F8", "space_group": "P2_1/c", "property": "magnetic ground state among collinear orders", "method": {"name": "r²SCAN", "program": "dft", "known_error": "On insulators without a U in our tests, it told rightly whether a magnet has a net moment or is an antiferromagnet in 124 of 135, missed measured ordered moments by 0.4 μB on average, and gave an order to 9 of 22 that really have none."}, "notes": ["The moments are spins alone, and a site's is that within a sphere whose radius is about 0.4 of its atom's shortest bond.", "A label such as F1 counts that element's sites, in the structure's order.", "The values with spin–orbit coupling rest on a further run, with no atom moved and the spins started along c. All the others leave it out."], "caution": "Some of these results are doubtful; see the notes after them.", "values": {"magnetic_order": "antiferromagnetic", "kind_of_order_is_decided_in_this_method": true, "net_moment_μB_per_formula_unit": 0.0, "site_moments_μB": {"Pd": [1.38, -1.38], "F1": [0.06, -0.06], "F2": [0.06, -0.06], "F3": [0.06, -0.06]}, "with_spin_orbit": {"sizes_of_spin_moments_μB": {"Pd": 1.37}}, "without_it_on_the_same_k_points": {"sizes_of_spin_moments_μB": {"Pd": 1.38}}, "list_of_orders": [{"order": "the ground state's order (spins opposed in none of the Pd–Pd pairs at 5.18 Å, none at 5.57 Å and all at 6.65 Å)", "energy_meV_per_magnetic_atom": -3.7}, {"order": "spins opposed in all of the Pd–Pd pairs at 5.18 Å, all at 5.57 Å and all at 6.65 Å", "energy_meV_per_magnetic_atom": -2.5}, {"order": "spins opposed in all of the Pd–Pd pairs at 5.18 Å, none at 5.57 Å and half at 6.65 Å", "energy_meV_per_magnetic_atom": -2.1}, {"order": "spins opposed in none of the Pd–Pd pairs at 5.18 Å, none at 5.57 Å and half at 6.65 Å", "energy_meV_per_magnetic_atom": -1.8}, {"order": "parallel spins", "energy_meV_per_magnetic_atom": 0}]}, "structure": {"cell": {"a": 5.184, "b": 10.939, "c": 7.657, "beta": 133.35}, "sites": [["Pd", "2a", 0, 0, 0], ["Au", "4e", 0.2526, 0.186, 0.5174], ["F", "4e", 0.0655, 0.6029, 0.2941], ["F", "4e", 0.0691, 0.1552, 0.8574], ["F", "4e", 0.4418, 0.0284, 0.6787], ["F", "4e", 0.4547, 0.7294, 0.1819]], "relaxed_in": "r²SCAN", "starting_structure": "a measured one from the Crystallography Open Database"}, "ground_state": {"method": "r²SCAN", "program": "dft", "energy_above_hull_meV_per_atom": 0}, "notes_on_the_results": {"notes": ["By their coarse meshes of k-points, the list's energies can be several meV off.", "Spins are parallel out to 5.57 Å, and opposed in all of the Pd–Pd pairs at 6.65 Å and in all at 6.68 Å. The spins form alternating (010) layers, 5.5 Å apart.", "This is the lowest state found from nine collinear starts. The list's distances and energies, per Pd, are from rougher runs with fewer k-points, on the structure relaxed from parallel spins. With the full k-points, and relaxed only where that promised a gain, this state lies 3.6 meV per Pd below parallel spins. Relaxing this order promised next to no gain, so its structure is the one to which the parallel start relaxed. The list leaves out further states, from −1.0 up.", "Without a U, the gap in r²SCAN of a compound with moments on an open d shell can be several times too narrow."]}}